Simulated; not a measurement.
{"formula": "CoNi5", "space_group": "P4/mmm", "property": "magnetic ground state among collinear orders", "method": {"name": "r²SCAN", "program": "dft", "known_error": "On metals of V to Ni other than oxides and halides in our tests, it told rightly whether a magnet has a net moment or is an antiferromagnet in 82 of 96, made strong magnets' net moments 14% too large on average, and gave moments to 13 of 22 that have no magnetic order. Its competing phases and elements may have used one too. Put on one zero, their energies agreed within 0.13 meV per atom in nine of ten, but about one magnetic run in fifty ended in another state."}, "notes": ["The moments are spins alone, and a site's is that within a sphere whose radius is about 0.4 of its atom's shortest bond.", "A label such as Ni1 counts that element's sites, in the structure's order.", "Moments that are too large can reverse the polarisation's sign, as they do in iron.", "r²SCAN puts the magnetic metals Cr, Fe and Co too low in energy beside many of their compounds, so one that has been made can seem unstable, most of all where that element is among its competing phases.", "In our tests r²SCAN made most magnetic metals' net moments too large, a few by over half. A weak moment can be several times too large, and even a large one may not be real."], "caution": "Some of these results are doubtful; see the notes after them.", "structure": {"cell": {"a": 2.45, "c": 10.532}, "sites": [["Co", "1a", 0, 0, 0], ["Ni", "1d", 0.5, 0.5, 0.5], ["Ni", "2g", 0, 0, 0.3349], ["Ni", "2h", 0.5, 0.5, 0.1672]], "relaxed_in": "r²SCAN", "starting_structure": "a calculated one from the Alexandria database"}, "values": {"magnetic_order": "ferromagnetic", "kind_of_order_is_decided_in_this_method": true, "net_moment_μB_per_formula_unit": 5.47, "magnetisation_T": 1.01, "site_moments_μB": {"Co": 2.0, "Ni1": 0.82, "Ni2": 0.78, "Ni3": 0.78}, "spin_polarisation_at_fermi_level_percent": -73, "list_of_orders": [{"order": "parallel spins", "energy_meV_per_magnetic_atom": 0}, {"order": "spins opposed in none of the Co–Co pairs at 2.45 Å, half of the Ni2–Ni3 pairs at 2.47 Å and none of the Ni2–Ni2 pairs at 3.47 Å", "energy_meV_per_magnetic_atom": 25}, {"order": "spins opposed in none of the Co–Co pairs at 2.45 Å, all of the Ni2–Ni3 pairs at 2.47 Å and none of the Ni2–Ni2 pairs at 3.47 Å (0.5 to 0.8 μB on Ni)", "energy_meV_per_magnetic_atom": 53}, {"order": "spins opposed in all of the Co–Co pairs at 2.45 Å and 1/5 of the Ni2–Ni2 pairs at 3.47 Å (0.2 to 0.6 μB on only 3/5 of the Ni)", "energy_meV_per_magnetic_atom": 146}]}, "ground_state": {"method": "r²SCAN", "program": "dft", "energy_above_hull_meV_per_atom": 7}, "notes_on_the_results": {"notes": ["By their coarse meshes of k-points, the list's energies can be several meV off.", "The polarisation is averaged over about 0.1 eV, and is negative since it favours the minority spin.", "This is the lowest state found from 25 collinear starts. The list's distances and energies, per Co or Ni atom, are from rougher runs with fewer k-points, on the structure relaxed from parallel spins. With the two compared states relaxed and with the full k-points, the best other state lies 25 meV per Co or Ni atom higher. The list leaves out further states, from +125 up."]}}